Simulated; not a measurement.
{"formula": "Co2Ni", "space_group": "Pnma", "property": "electric field gradients and quadrupole couplings", "method": {"name": "r²SCAN", "program": "our DFT code", "known_error": "In our tests on 74 crystals, none a known magnet or with a U, 83 quadrupole couplings lay typically 10% from the measured ones, but small ones can be far off, and in four salts with nearly degenerate d orbitals Fe's Mössbauer splittings were mostly 1.6 to 3 times too large."}, "notes": ["The gradients are for atoms at rest. Vzz is the tensor's principal value of largest size. A coupling is the size of eQVzz/h, for the isotope's tabulated quadrupole moment Q (Stone, IAEA, INDC(NDS)-0833, 2021). A site's number counts its element's sites in the structure's order.", "The gradient at Ni is less sure than the known error says. In our repeats of gradients over 0.3 × 10²¹ V/m² that passed our other checks, our DFT code's and VASP's sizes differed by over a quarter at 17 of 48 sites of Ni and 12 of 44 of Ir, against 4% of all others.", "The gradients are those of the magnetic state, whose order, uneven filling of the orbitals or slight distortion can give a site a gradient or an asymmetry that the structure's symmetry forbids. Where it makes a site's atoms differ, the largest is given. An NQR line leaves out the hyperfine field of that order, which would split it.", "The remaining notes are on the crystal's structure and ground state.", "r²SCAN puts the magnetic metals Cr, Fe and Co too low in energy beside many of their compounds, so one that has been made can seem unstable, most of all where that element is among its competing phases.", "r²SCAN can give a metal moments that are too large, or that the real one lacks, and can choose the wrong order."], "caution": "Some of these results are doubtful; see the notes after them.", "values": {"sites": {"Co1": {"Vzz_1e21_V_per_m2": 1.12, "asymmetry": 0.09, "Vzz_axis": "towards a neighbouring Ni", "isotope": "59Co", "quadrupole_coupling_size_MHz": 11.4, "highest_NQR_line_MHz": 2.44}, "Co2": {"Vzz_1e21_V_per_m2": 1.5, "asymmetry": 0.87, "Vzz_axis": "at 53° to its shortest bond (to Co)", "isotope": "59Co", "quadrupole_coupling_size_MHz": 15.2, "highest_NQR_line_MHz": 2.99}, "Ni": {"Vzz_1e21_V_per_m2": -0.51, "asymmetry": 0.72, "isotope": "61Ni", "quadrupole_coupling_size_MHz": 2.0, "highest_NQR_line_MHz": 1.08}}}, "structure": {"cell": {"a": 4.923, "b": 3.527, "c": 7.378}, "sites": [["Co", "4c", 0.1245, 0.25, 0.0847], ["Co", "4c", 0.1238, 0.25, 0.7532], ["Ni", "4c", 0.1234, 0.25, 0.419]], "relaxed_in": "r²SCAN", "starting_structure": "a calculated one from the Alexandria database"}, "ground_state": {"method": "r²SCAN", "program": "our DFT code", "energy_above_hull_meV_per_atom": 23, "magnetic_order": "ferromagnetic"}, "notes_on_the_results": {"notes": ["By Löwdin's projections, Co1's d orbitals hold 7.73 electrons, and dxy + dx²−y² − (dxz + dyz)/2 − dz² is +0.04, with z along the axis of Vzz; Co2's d orbitals hold 7.76 electrons, and dxy + dx²−y² − (dxz + dyz)/2 − dz² is +0.06, with z along the axis of Vzz. These counts move charge from anions to cations, so they compare only between sites with like neighbours, and to about 0.03 electron. A positive imbalance makes Vzz more positive, but uneven p orbitals, which aren't counted, often outweigh it.", "At Ni, a coarser mesh of k-points may change the gradient by up to a quarter, or by 0.04 × 10²¹ V/m² where it is small.", "Where the asymmetry is near 1, Vzz's sign and axis say little.", "The remaining notes are on the crystal's structure and ground state.", "Another structure of this formula, one from Alexandria in space group Cmcm, lies 8 meV per atom below the crystal."]}, "run_times": {"this_property": ["Our DFT code, r²SCAN single point with electric field gradients, 2 runs (12 atoms, spin-polarised): 74 s (700 k-points) and 2.0 min (1,404 k-points) on 16 vCPUs (AMD EPYC).", "Our DFT code, r²SCAN single point (12 atoms, 700 k-points, spin-polarised): 74 s on 16 vCPUs (AMD EPYC).", "Together these used 72 vCPU-minutes."]}}